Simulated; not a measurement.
{"formula": "Zr2FePdSb2", "space_group": "I-42d", "property": "large polarons", "method": {"name": "r²SCAN, by Fröhlich's model and Feynman's solution of it, from the band masses, the Born charges and the vibrations at Γ", "program": "dft", "known_error": "In our tests on six simple semiconductors and halides, the electrons' coupling lay within 20% of the value that follows from measurements in five (listed by Devreese, arXiv:cond-mat/0004497) and was half of it in CuCl (whose measured phonon we took from memory), and holes, edges of d or f bands and compounds of Pb, Bi or Po weren't tested."}, "notes": ["Spin–orbit coupling is left out. Where an edge is made of the levels of Sb, other than s levels, it can change that carrier's mass severalfold, and the other values change with the mass.", "Masses are in electron masses, at the polar phonons' energy from each band edge, and α is the Fröhlich coupling. The model leaves out short-range forces, which can trap a carrier whatever its α.", "Here k is in the reciprocal vectors of the cell that is given."], "caution": "Some of these results are doubtful; see the notes after them.", "values": {"electron_frohlich_coupling": 0.41, "electron_polaron_binding_meV": 13, "electron_polaron_mass_m_e": 1.1, "hole_frohlich_coupling": null, "hole_polaron_binding_meV": null, "hole_polaron_mass_m_e": null, "mean_longitudinal_polar_phonon_meV": 32}, "structure": {"cell": {"a": 6.241, "c": 12.358}, "sites": [["Zr", "8d", 0.2376, 0.25, 0.125], ["Fe", "4a", 0, 0, 0], ["Pd", "4b", 0, 0, 0.5], ["Sb", "8d", 0.7644, 0.25, 0.125]], "relaxed_in": "r²SCAN", "starting_structure": "a calculated one from the Open Quantum Materials Database"}, "ground_state": {"method": "r²SCAN", "program": "dft", "energy_above_hull_meV_per_atom": 0, "magnetic_order": "none"}, "notes_on_the_results": {"notes": ["ε∞ is 18.36 and ε₀ is 29.1, and 1/ε∞ − 1/ε₀, as a mean over directions, is 0.0201. The longitudinal polar modes that screen most lie between 22 and 36 meV.", "Electrons, at a point near k = (0, 0, 0.77): the conductivity mass is 1.0, and α uses ⟨√m⟩² = 0.98. Summed over the polar modes, α is 0.41, and with a mean phonon of 32 meV the length √(ħ/2mω) is 11.0 Å. The polaron is bound by 13.3 meV, and its mass is 1.1.", "Holes, at the zone-boundary point k = (0.5, 0.5, 0): the conductivity mass is 1.7, and α uses ⟨√m⟩² = 1.8, over 2 bands. Summed over the polar modes, α is 0.56, and with a mean phonon of 32 meV the length √(ħ/2mω) is 8.2 Å. The polaron is bound by 18.0 meV, and its mass is 2.0. With the band's anisotropy, the coupling adds to the polaron's mass, to first order, as α = 0.74 would in a round band. By direction and band, the masses run from about 0.85 to 25 or more, so one mass stands for them only roughly. Another valley at Γ, 0.08 eV further from the gap, is left out. None of these numbers for the holes counts as a value, since in some directions their band turns back short of the energy at which its mass is fitted, so that the fitted masses jump from one direction to the next.", "Each band within 0.12 eV of an edge is calculated out to 0.4 Å⁻¹ from it, and interpolated smoothly between the calculated directions. The conductivity mass is from the carriers' mean squared speed in those bands, by Boltzmann's weights. Their kT is set to two fifths of the phonons' energy, so that a parabolic band's current would be carried at that energy.", "For the coupling and the range of masses, a band is taken as a parabola in each direction, which understates α and the polaron's mass where it flattens further out. Where it doesn't reach the phonons' energy, the parabola is fitted where it comes nearest to that, and is rough. In the coupling, a split-off band counts by its Boltzmann factor at 300 K, or is left out if it's over 0.04 eV away and flat in some direction. A polaron's mass is the conductivity mass times the factor that Feynman's whole solution gives for the ellipsoid that best fits its band.", "With so narrow a calculated gap, ε∞ and a light band's mass can be far off, and the polarons' values with them.", "The remaining notes are on the crystal's structure and ground state.", "Without spin–orbit coupling, a narrow gap in r²SCAN of a compound of Sb, Te, Hg or Tl can be too wide as well as too narrow."]}, "run_times": {"this_property": ["r²SCAN DFPT Γ-point phonons, permittivity and Born charges with their ground state (12 atoms, 5×5×5 k-mesh, further k-points of its own for the field's response): 99 s on 16 vCPUs (Intel Xeon).", "r²SCAN single point with band energies, 5 runs (12 atoms, 5×5×5 k-mesh): from 24 s (bands at 3 k-points) to 69 s (bands at 50 k-points) on 4 vCPUs (Intel Xeon), summing to 3.3 min.", "Together these used 40 vCPU-minutes."]}}